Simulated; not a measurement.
{"series": "Knocking Zn, kicked with one shared ligand, off bare amorphous InGaZnO₄, along the normal, after a modification (4 in the cell, or 3.4 per nm²)", "what_changes": "the modifier, and with it the site", "about": "These values are gathered from the members' own records, and the series may have further members that aren't given here. A pair of members is compared in the methods that have both. The methods disagree on it if two put it in opposite orders, each by more than any stated margin, and it's otherwise too close to tell if one is within that margin. Signs are counted likewise. A percentage is null where the mean size is within the margin. Agreement between methods doesn't show that they're right.", "quantities": [{"quantity": "the least kick that takes it off, in eV", "methods_and_checks": ["Molecular dynamics in r²SCAN in VASP, on few k-points, with each threshold found to within 3%. Where surfaces are compared, each has one site, chosen for its few bonds to the host, and beside a foreign atom if any is. It needn't be the easiest site. A group's atoms all get the same velocity, and the threshold for a recoil of just one of them could be quite different. A sample was searched again in other functionals. Three thresholds in r²SCAN were checked against electron-beam damage. A threshold's largest part is the energy to free an atom, which was checked by 24 elements' cohesive energies, without zero-point or spin–orbit terms. In r²SCAN those are a mean of 0.36 eV (6%) off, and the differences between elements 0.51 eV (25%), of which 94% have the right sign. The three thresholds meet the marks that were set beforehand, and those differences miss theirs, of 20%. Neither check has a surface of this sort, so it's unchecked."], "members": [{"member": "O replaced by 2 Br: ZnBr from atom 69, with 5 bonds to Br, In, O and Zn", "note": "ZnBr₂ leaves. Its own record lists doubts.", "r²SCAN": 4.35}, {"member": "O replaced by 2 F: ZnF from atom 77, with 5 bonds to F, Ga and O", "note": "ZnF₂ leaves. Its own record lists doubts.", "r²SCAN": 7.29}, {"member": "added HF: ZnF from atom 81, with 4 bonds to O and Zn", "note": "ZnFO leaves. Its own record lists doubts.", "r²SCAN": 15.2}]}, {"quantity": "the frozen removal energy, in eV", "methods_and_checks": ["In VASP, on few k-points. The energy to take the kicked atoms far away with every atom frozen, theirs and the slab's, as single points on the r²SCAN structure. The slab and the free atoms are each neutral, and each the lowest that a few starting spins led to. The other methods start from r²SCAN's electronic states, and only rVV10 has long-range dispersion. Nothing relaxes, so it's more than a desorption energy. It can't be measured."], "members": [{"member": "O replaced by 2 Br: ZnBr from atom 69, with 5 bonds to Br, In, O and Zn", "note": "Its own record lists doubts.", "r²SCAN": 6.36, "r²SCAN+rVV10": 6.76, "PBEsol": 6.1, "RPBE": 4.49, "HSE06": 6.23}, {"member": "O replaced by 2 F: ZnF from atom 77, with 5 bonds to F, Ga and O", "note": "Its own record lists doubts.", "r²SCAN": 8.74, "r²SCAN+rVV10": 9.0, "PBEsol": 8.24, "RPBE": 6.6, "HSE06": 8.78}, {"member": "added HF: ZnF from atom 81, with 4 bonds to O and Zn", "note": "Its own record lists doubts.", "r²SCAN": 7.5, "r²SCAN+rVV10": 7.77, "PBEsol": 7.26, "RPBE": 5.62, "HSE06": 7.2}], "agreement": {"margin": 0.1, "all methods": {"on_each_member's_sign": {"agree": 3, "disagree": 0}, "on_each_pair's_order": {"agree": 3, "disagree": 0}}, "r²SCAN+rVV10 against r²SCAN": {"on_each_member's_sign": {"agree": 3, "disagree": 0}, "on_each_pair's_order": {"agree": 3, "disagree": 0}, "mean_difference": 0.31, "mean_absolute_difference_as_percent_of_the_mean_size": 4.1, "mean_absolute_difference_in_changes_between_members_as_percent_of_their_mean_size": 5.9}, "PBEsol against r²SCAN": {"on_each_member's_sign": {"agree": 3, "disagree": 0}, "on_each_pair's_order": {"agree": 3, "disagree": 0}, "mean_difference": -0.333, "mean_absolute_difference_as_percent_of_the_mean_size": 4.4, "mean_absolute_difference_in_changes_between_members_as_percent_of_their_mean_size": 10.9}, "RPBE against r²SCAN": {"on_each_member's_sign": {"agree": 3, "disagree": 0}, "on_each_pair's_order": {"agree": 3, "disagree": 0}, "mean_difference": -1.96, "mean_absolute_difference_as_percent_of_the_mean_size": 26.1, "mean_absolute_difference_in_changes_between_members_as_percent_of_their_mean_size": 11.3}, "HSE06 against r²SCAN": {"on_each_member's_sign": {"agree": 3, "disagree": 0}, "on_each_pair's_order": {"agree": 3, "disagree": 0}, "mean_difference": -0.13, "mean_absolute_difference_as_percent_of_the_mean_size": 2.1, "mean_absolute_difference_in_changes_between_members_as_percent_of_their_mean_size": 14.3}}}]}